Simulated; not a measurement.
{"material": "amorphous Sb₂₃Te₇₇", "nominal_atomic_percent": {"Sb": 23.0, "Te": 77.0}, "how_its_cells_were_made": "A learned potential (a NEP) cooled 6 melts of about 101 atoms (starting temperature 1200 K) at 0.7 to 2.1 K/ps, under 0.3 GPa, and another, PET-MAD, annealed them. VASP, in r²SCAN+rVV10 without spin, then relaxed each glass's atoms and volume at 0 K. The melts were cooled under a load, which was chosen to bring six trial glasses near their measured densities. So fast a quench leaves more disorder than a real glass has, and the composition may really crystallise or unmix.", "remarks": ["Some of these results are doubtful; see the notes after them."], "cell": "Number 2 of 5. One cell's values scatter about the glass's.", "atoms_in_the_cell": {"Sb": 24, "Te": 79}, "structure": {"method": "A learned potential's quench, last relaxed in r²SCAN+rVV10 by our DFT code.", "cubic_cell_side_angstrom": 15.515, "positions_angstrom": {"Sb": [[15.41, 14.75, 3.87], [5.1, 1.29, 3.61], [11.79, 1.37, 4.68], [10.38, 0.57, 13.01], [4.03, 11.92, 6.67], [8.06, 12.86, 5.67], [13.49, 8.09, 7.75], [9.59, 7.7, 10.23], [2.89, 5.84, 13.14], [11.44, 5.15, 12.76], [14.6, 13.17, 14.79], [3.2, 12.72, 13.85], [4.68, 3.48, 8.37], [2.0, 15.18, 1.89], [8.34, 3.71, 10.32], [13.05, 2.76, 0.02], [9.69, 5.59, 4.97], [11.47, 11.7, 8.62], [8.15, 11.26, 13.92], [7.62, 15.15, 10.49], [0.74, 0.46, 12.47], [6.2, 8.67, 5.45], [0.79, 8.77, 0.8], [8.88, 3.1, 0.74]], "Te": [[2.23, 3.09, 10.1], [15.25, 0.48, 15.16], [2.7, 6.67, 0.36], [9.43, 12.17, 10.59], [6.82, 6.04, 11.3], [0.28, 7.57, 5.38], [4.68, 12.78, 11.03], [10.32, 7.56, 6.99], [5.92, 11.19, 4.21], [7.75, 14.71, 13.29], [11.91, 13.6, 12.83], [6.27, 4.45, 3.45], [4.99, 4.21, 14.26], [5.97, 0.89, 0.8], [7.24, 6.1, 1.41], [2.74, 0.29, 9.83], [11.12, 5.23, 9.92], [11.54, 10.46, 4.25], [6.03, 11.9, 0.23], [12.35, 4.89, 4.16], [10.36, 14.19, 7.31], [13.41, 13.57, 2.11], [14.04, 7.76, 14.87], [2.77, 10.17, 3.15], [13.72, 10.79, 2.43], [3.85, 5.13, 6.06], [9.23, 11.08, 2.53], [0.81, 3.88, 13.17], [15.35, 6.89, 12.05], [14.22, 1.75, 3.3], [4.68, 9.4, 7.76], [3.38, 2.33, 15.51], [11.76, 14.04, 4.88], [9.22, 10.14, 6.41], [0.65, 5.88, 9.41], [0.79, 8.47, 8.47], [15.16, 13.36, 7.72], [8.95, 3.91, 13.17], [10.06, 1.02, 10.16], [1.04, 5.0, 6.12], [15.49, 9.62, 11.4], [0.29, 0.48, 8.41], [5.76, 10.27, 11.55], [4.1, 0.86, 6.69], [10.47, 11.58, 0.12], [15.2, 4.68, 0.2], [2.59, 2.63, 3.04], [12.17, 9.13, 10.16], [12.87, 2.59, 12.66], [9.0, 7.59, 3.03], [8.66, 2.95, 3.6], [10.47, 0.62, 0.85], [2.51, 12.5, 9.17], [1.51, 12.47, 0.83], [6.19, 13.61, 7.59], [7.99, 15.51, 4.44], [13.24, 4.54, 6.75], [5.11, 6.27, 9.17], [1.36, 11.11, 5.35], [7.66, 8.39, 14.25], [1.66, 1.61, 5.76], [13.76, 10.57, 6.44], [8.2, 14.64, 1.5], [12.8, 1.82, 7.29], [0.76, 13.08, 12.33], [3.89, 7.74, 3.93], [14.64, 7.42, 2.69], [10.18, 8.25, 13.03], [3.43, 0.53, 13.12], [8.5, 1.51, 7.09], [5.99, 2.07, 10.88], [3.97, 14.18, 3.75], [7.36, 4.07, 7.3], [4.68, 9.41, 0.16], [11.12, 4.85, 0.7], [7.57, 10.4, 9.38], [13.68, 10.24, 13.57], [13.29, 13.34, 10.22], [2.78, 9.86, 13.52]]}}, "density": {"method": "The volume that VASP's r²SCAN+rVV10 gave after the learned potential's quench.", "known_error": "It was about 4% under the measured density in 32 chalcogenide glasses and films.", "g_per_cm3": 5.78}, "thermal_conductivity": {"method": "Calculated by the harmonic theory of Allen and Feldman, in r²SCAN+rVV10 without spin, by our plane-wave PAW DFT code. That relaxed the cell's atoms again at its volume, to 0.003 eV/Å, and found its force constants by perturbation theory, at 300 eV and Γ. They were interpolated to 4×4×4 wavevectors. The long-ranged forces of the Born charges are left out in this cell, where the filled and empty levels at that k-point, which may be a defect's, lie within 0.5 eV, and the levels there are smeared by 0.05 eV. A mode's diffusivity sums its couplings to the others by the heat flux, and we gave that sum's delta function a Gaussian's standard deviation of 0.25 meV, which is four spacings of the lower half of the modes. The modes have Bose–Einstein statistics, and the structure is frozen at every temperature. Anharmonicity, the long free paths of sound waves, any electrons' heat and a film's interfaces are left out.", "known_error": "It usually reads low, and it failed its check on changes. For about 35 chalcogenide glasses and films at room temperature, it gave a median of about 0.75 of the measured value, and 0.6 to 1.15 for eight in ten. Most bulk selenides read about 0.7, as did Ge₂Sb₂Te₅, the best-measured film, while one laboratory's films and two Te-rich glasses mostly read high. It followed the changes among bulk Ge–Ga–Se glasses, but among like tellurides it did worse than assuming none. Other temperatures are unchecked, and many such glasses soften or crystallise below 600 K.", "at_300_k_w_per_m_k": 0.154, "along_x_y_and_z_at_300_k_w_per_m_k": [0.143, 0.155, 0.165], "by_temperature_w_per_m_k": {"100 K": 0.144, "150 K": 0.15, "200 K": 0.152, "250 K": 0.154, "300 K": 0.154, "400 K": 0.155, "500 K": 0.155, "600 K": 0.155}}, "notes_on_the_results": {"remarks": ["3 of the 6 melts showed Bragg peaks at first, and ended amorphous only when cooled again, faster.", "1 of the 6 melts ended with crystallites or stacked layers, and is left out."]}, "run_times": ["r²SCAN+rVV10 relaxation, perturbation theory and Allen–Feldman sums in our DFT code (103 atoms): 3,813 s on 16 vCPUs (AMD EPYC)."]}